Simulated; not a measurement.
{"formula": "Np2SnCl8", "space_group": "C2/m", "property": "band gap", "method": {"name": "HSE06, without phonons or spin–orbit coupling", "program": "dft", "known_error": "We have no test on such magnets, and in our tests on four magnetic dioxides of actinides HSE06 missed the measured gap by 0.3 eV on average."}, "notes": ["The least direct gap is taken within one spin.", "HSE06's band edges were sought on its k-mesh, at points where the ground state's bands lie at or near their edges, and where its own levels pointed to a narrower gap. So a place that symmetry doesn't fix is usually taken from those bands, and is only rough.", "Spin–orbit coupling, which is left out, splits a partly filled f shell, and may change this gap markedly.", "Coordinates of k are in the reciprocal axes of the conventional cell.", "The remaining notes are on the crystal's structure and ground state.", "A partly filled 5f shell has several states in r²SCAN, and a calculation can end in one that is up to 0.1 eV per atom above the lowest, with another gap and another ranking of the magnetic orders.", "The ground state's moments on neptunium are the spins alone, without the orbital moments that spin–orbit coupling brings. The real moments on neptunium, and their order, may be quite different, or they may vanish.", "r²SCAN puts the filled 5f levels of neptunium too high and the empty ones too low, so the real gap may be much wider than r²SCAN's, as it was by 1.5 to 2 eV in our tests of three dioxides.", "r²SCAN+rVV10 can choose the wrong magnetic order, or give one to a crystal that really has none."], "caution": "Some of these results are doubtful; see the notes after them.", "values": {"band_gap_eV": 3.02, "gap_type": "indirect", "valence_top_at": "near k = (0.25, 0.1, 0.43)", "conduction_bottom_at": "Γ", "least_direct_gap_eV": 3.13, "least_direct_gap_at": "Γ", "band_gap_with_spin_orbit_eV": null}, "structure": {"cell": {"a": 20.125, "b": 4.078, "c": 7.14, "beta": 88.08}, "sites": [["Np", "4i", 0.3378, 0, 0.6662], ["Sn", "2a", 0, 0, 0], ["Cl", "4i", 0.1087, 0, 0.5522], ["Cl", "4i", 0.1429, 0, 0.05], ["Cl", "4i", 0.2661, 0, 0.3164], ["Cl", "4i", 0.4785, 0, 0.7391]], "relaxed_in": "r²SCAN+rVV10", "starting_structure": "a calculated one from the Alexandria database"}, "ground_state": {"method": "r²SCAN+rVV10", "program": "dft", "energy_above_hull_meV_per_atom": 67, "band_gap_eV": 1.74, "band_gap_with_spin_orbit_eV": 1.58, "magnetic_order": "ferromagnetic", "kind_of_order_is_decided_in_this_method": false}, "notes_on_the_results": {"notes": ["Both edges belong to the majority spin.", "HSE06's state is the lower of two that were found with the d or f orbitals filled differently, by 4 meV per atom.", "HSE06 with spin–orbit coupling isn't set up here for magnets. The change that the coupling makes in r²SCAN+rVV10 would leave a gap of 2.86 eV, but what it does to this partly filled shell there needn't hold in HSE06.", "The remaining notes are on the crystal's structure and ground state.", "The magnetic order is undecided, since the lowest states are too close to rank with confidence.", "The gap depends on the order: in r²SCAN+rVV10 and on the same k-points, another state, with opposed spins and no net moment, has a gap that is 0.16 eV wider."]}, "run_times": {"this_property": ["HSE06 single point with band energies, 2 runs (11 atoms, 25 k-points, bands at 9 k-points, spin-polarised): 5.7 to 8.9 min each on 16 vCPUs (Intel Xeon).", "PBEsol+U single point, 2 runs (11 atoms, 10 k-points, spin-polarised): 13 to 24 s each on 4 vCPUs (Intel Xeon).", "PBEsol+U search for the lowest filling of the orbitals (11 atoms, 10 k-points, spin-polarised, light settings): 37 s on 4 vCPUs (Intel Xeon).", "Together these used 4.0 vCPU-hours."]}}